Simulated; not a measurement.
{"formula": "Ni6RhPt5", "space_group": "Immm", "property": "relaxed structure and formation energy", "method": {"name": "r²SCAN", "program": "dft", "known_error": "On magnetic metals in our tests, it missed measured formation enthalpies by 0.08 eV per atom and volumes by 2% on average. Its competing phases and elements may have used any of our builds. Put on one zero, their energies agreed within 0.13 meV per atom in nine of ten, but about one magnetic run in fifty ended in another state."}, "notes": ["A learned potential took the relaxation's first steps, and DFT finished it. No distortion of lower symmetry was looked for, except any that an order of spins or orbitals brings, so the crystal may be unstable against one.", "The values with spin–orbit coupling rest on a further run, with no atom moved and the spins started along c. All the others leave it out.", "The hull is built from a list of measured and predicted phases of these elements, in the same method. Most of those were relaxed by a learned potential and then loosely by DFT, which in a few left the potential's cell as it was.", "In our tests the cohesive energies of 22 transition metals missed by 0.4 eV per atom on average, and a compound carries its elements' errors in proportion.", "The states at the Fermi level are averaged over about 0.1 eV.", "A label such as Ni1 counts that element's sites, in the structure's order.", "The formation energy is relative to ferromagnetic fcc Ni, fcc Rh and fcc Pt.", "Our list of phases has no other structure of this formula, so none was compared.", "The magnetic orders were compared without spin–orbit coupling, which is strong on Rh, and can change which is lowest.", "r²SCAN can give a metal moments that are too large, or that the real one lacks, and can choose the wrong order."], "structure": {"cell": {"a": 3.817, "b": 7.143, "c": 11.455}, "sites": [["Ni", "4g", 0, 0.2473, 0], ["Ni", "8l", 0, 0.2513, 0.3339], ["Rh", "2b", 0, 0.5, 0.5], ["Pt", "2c", 0.5, 0.5, 0], ["Pt", "4i", 0, 0, 0.1648], ["Pt", "4j", 0.5, 0, 0.3337]], "relaxed_in": "r²SCAN", "before_relaxation": {"source": "a calculated one from the Alexandria database", "space_group": "Immm", "cell": {"a": 3.839, "b": 7.255, "c": 11.504}, "sites": [["Ni", "4g", 0, 0.2474, 0], ["Ni", "8l", 0, 0.2512, 0.3339], ["Rh", "2b", 0, 0.5, 0.5], ["Pt", "2c", 0.5, 0.5, 0], ["Pt", "4i", 0, 0, 0.1649], ["Pt", "4j", 0.5, 0, 0.3336]]}}, "values": {"formation_energy_eV_per_atom": -0.107, "energy_above_hull_meV_per_atom": 7, "cohesive_energy_eV_per_atom": 5.25, "band_gap_eV": 0.0, "states_at_fermi_level_per_eV_per_atom": 1.06, "unenhanced_sommerfeld_coefficient_mJ_per_K2_per_mol_of_atoms": 2.5, "density_g_per_cm3": 15.21, "volume_Å3_per_atom": 13.01, "magnetic_order": "ferromagnetic", "kind_of_order_is_decided_in_this_method": true, "net_moment_μB_per_formula_unit": 8.15, "formation_energy_with_spin_orbit_eV_per_atom": -0.101, "band_gap_with_spin_orbit_eV": 0.0, "states_at_fermi_level_with_spin_orbit_per_eV_per_atom": 1.09, "dimensions_of_bonding": 3, "is_polar": false, "nearest_neighbours_Å": {"Ni–Pt": 2.59, "Ni–Rh": 2.6}, "neighbours": {"Ni1": "6 Pt (2 at 2.59, 2 at 2.62 and 2 at 2.63 Å), 2 Rh at 2.60 Å and 4 Ni at 2.69 Å [cuboctahedron]", "Ni2": "1 Rh at 2.60 Å, 7 Pt (2 at 2.61, 4 at 2.62 and 1 at 2.64 Å) and 4 Ni (2 at 2.69 and 2 at 2.71 Å) [cuboctahedron]", "Rh": "8 Ni at 2.60 Å and 4 Pt at 2.68 Å [cuboctahedron]", "Pt1": "8 Ni (4 at 2.62 and 4 at 2.63 Å) and 4 Pt at 2.70 Å [cuboctahedron]", "Pt2": "8 Ni (2 at 2.59, 4 at 2.61 and 2 at 2.64 Å), 2 Rh at 2.68 Å and 2 Pt at 2.72 Å [cuboctahedron]", "Pt3": "8 Ni at 2.62 Å and 4 Pt (2 at 2.70 and 2 at 2.72 Å) [cuboctahedron]"}, "shortest_distances_of_other_pairs_Å": {"Rh–Rh": 3.82}, "lowest_mixture_of_other_formulas": [{"formula": "NiPt", "space_group": "P4/mmm", "share_of_atoms": 0.75, "formation_energy_eV_per_atom": -0.132, "structure_is_from": "the Materials Project"}, {"formula": "Ni3Pt", "space_group": "Pm-3m", "share_of_atoms": 0.167, "formation_energy_eV_per_atom": -0.09, "structure_is_from": "the Materials Project"}, {"formula": "Rh", "share_of_atoms": 0.083}], "energy_above_that_mixture_meV_per_atom": 7}, "run_times": {"relaxation_and_ground_state": ["The learned potential PET-OMat, first guess at the structure, which DFT may not use (12 atoms): 9 s on 4 vCPUs (Intel Xeon).", "r²SCAN single point, 2 runs (12 atoms): 20 s (300 k-points, light settings) and 26 s (72 k-points, spin-polarised) on 4 vCPUs (Intel Xeon).", "r²SCAN single point, 50 runs (spin-polarised): from 6 s (12 atoms, 300 k-points, light settings) to 66 s (24 atoms, 270 k-points) on 16 vCPUs, summing to 14 min.", "r²SCAN relaxation, 2 runs (spin-polarised, 5 steps): 25 s (12 atoms, 288 k-points) and 2.1 min (24 atoms, 120 k-points) on 16 vCPUs (Intel Xeon).", "r²SCAN single point with band energies (12 atoms, 540 k-points, bands at 233 k-points, spin-polarised): 40 s on 16 vCPUs (AMD EPYC).", "r²SCAN single point with density of states (12 atoms, 135 k-points, 1,080-point k-mesh for the density of states, spin-polarised): 26 s on 16 vCPUs (AMD EPYC).", "r²SCAN+SOC single point with density of states (12 atoms, 135 k-points, 1,080-point k-mesh for the density of states): 50 s on 16 vCPUs (AMD EPYC).", "Together these used 5.0 vCPU-hours."]}}